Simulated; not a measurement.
{"property": "capture of carriers at a defect's level", "host": "hexagonal La₂O₃", "formula": "La2O3", "space_group": "P-3m1", "defect": "C on a site of O", "symbol": "C_O", "level": "(+6/+5)", "method": "Every value is calculated by DFT, and not measured, in our plane-wave PAW DFT code. Each is under its method's name: the screened hybrid HSE06; DD-r²SCAN, which is r²SCAN with a share of 1/ε∞ = 0.225 of unscreened exact exchange; the middle-range hybrid HISS; or plain r²SCAN, whose gap is too narrow. The cell has 120 sites, on r²SCAN's lattice, with one mean-value k-point and smooth cutoffs centred on 510 eV (HSE06 and HISS) and 540 eV (DD-r²SCAN and r²SCAN). Each charge's start came from a search of many sites, shapes and spins in r²SCAN and HSE06, on an earlier build. HSE06 relaxed those starts. To find two states that a downhill path joins, one charge's structure is then given the other charge and relaxed. Each method relaxed both states at those spins, and followed each along the line through the minima, with closed shells kept unpolarised. Lower electronic states were searched for at both minima's structures, and not at the other points. The points take a looser SCF tolerance than the default, which moved a test's energy by under 0.2 meV. Where the carrier leaves its orbital on the defect, the difference of the two curves is extended as a straight line. Levels have Kumagai and Oba's correction (Phys. Rev. B 89, 195205), and count from that method's own band edges. The ions beyond the cell are added, as a second vibration that a point charge displaces, to the relaxation energies, Huang–Rhys factors, light, barriers and cross-sections. Cross-sections follow Alkauskas, Yan and Van de Walle (Phys. Rev. B 90, 075202), on each method's anharmonic curves. All take HSE06's electron–phonon coupling with the bands within 26 meV of the edge, uncorrected for the cell's charge, and a point charge's Sommerfeld factor at HSE06's harmonic mean mass. That analysis is by our own code. There is no spin–orbit coupling, dispersion term, vibrational entropy or narrowing of the gap by vibrations.", "lab_check": {"result": "This kind missed most of the marks that were set before it was compared with measurements. Only its levels passed. The figures are HSE06's, mostly for Si, Ge and GaN, and no gate oxide or silicon nitride was checked.", "levels": "Passed in HSE06 and DD-r²SCAN, and missed in the other two. 55 of 57 were found, and missed by 0.13 eV on average (10% of the gap), and by up to 0.67. DD-r²SCAN's missed by 0.13, HISS's by 0.18 and r²SCAN's by 0.28. Differences within a host missed by 0.14 eV, which is 90% of their mean size, though those over 0.2 eV had the right sign in 93% of pairs. The only three in oxides (Ga₂O₃ and ZnO) were all about 0.4 eV too shallow (34 to 71% of their depth). HSE06's gaps of GaN and AlN are 8% too narrow, and the other hybrids' 5 to 16% too wide. Oxides' gaps may be further off.", "relaxation_energies": "Missed. 20 were too large by 0.17 eV on average (53% of the measured mean), as an offset and not a factor, and the other hybrids' were larger still. In GaN about 0.07 eV of that comes from how the measured ones are defined. Changes within a host were good to 28%, and those over 0.1 eV had the right sign in 96% of pairs. Ten phonon energies were 37% too low, largely as they leave out the ions beyond the cell.", "light": "Missed. All 16 energies were too low, by 0.45 eV on average (17%; DD-r²SCAN's missed by 12% and HISS's by 11%) and by up to 1.3 in ZnO, though changes over 0.2 eV within a host all had the right sign. Ten widths in GaN were within 11% on average, but their order was unreliable.", "cross_sections": "Missed badly. 30 of 44 got a value. The 16 that release under three times their relaxation energy were off by a median factor of 10, and by up to 10⁵. The other 14 were off by a median factor of about 6,000, and by up to 10¹⁰ or more, nearly all too low, as were all 7 at attractive centres.", "barriers": "Missed. The cross-sections' own had a value for only 11, which missed by 0.02 eV on average, or as much as their size. Of the 16 classical barriers on the curves, 8 were under 0.1 eV, and the rest were 0.12 to 2.3 eV. So a high barrier or a small cross-section here doesn't show that the real capture is slow."}, "known_error": "A random sample, of 69 levels of 25 defects, was repeated in HSE06 in a cell about twice as large, at one k-point. In gaps over 2 eV the levels moved by 0.3% of the gap on average, the relaxation energies by 1.5% of their mean and the barriers by 5% of theirs. In narrower gaps those were 1.3%, 7% and 27%, the last mostly in a few cases. Cross-sections typically moved under twofold, but at worst by over 10⁵ (in Ge). By the later, fuller set of those repeats, about one in nine distances between the minima, and one in seven Huang–Rhys factors, moved by 10% or more. Searching 26 crossings in all coordinates changed their barriers by about 20% of their mean, and lowered 5 by over 0.1 eV. In a small cell, VASP's HSE06 repeated 172 sums of the two relaxation energies to 0.3% of their mean in the wider gaps, and to 0.5% in the narrower. In one more it ended in another electronic state, and was 55% higher. A barrier that rests on an extended curve is rough. Searching 61 defects again, with three times the random moves, found a lower state at 7 of their 183 stable charges (4%).", "definitions": "Q is the mass-weighted distance along the straight line from the higher charge's minimum (x = 0) to the lower's (x = 1). A charge's relaxation energy is its energy at the other's structure above its own minimum. Its phonon energy is from the cell's curvature along Q about that minimum, and its Huang–Rhys factor counts the phonons in its relaxation. A barrier on the curves is the least classical energy at which the two states meet, with the carrier at its band's edge. Tunnelling or a crossing off the line can make a real activation energy far lower, and a repulsive centre's field adds to it. Marcus's is (released − λ)²/4λ, for the mean relaxation energy λ, where the two are within twofold. A capture is inverted if it releases more than the final charge's relaxation energy. Light's energies are vertical ones, between the level and that band's edge. They're given where they lie in the gap and both charges keep the carrier on the defect, and don't show that it glows. A width is at half height, for a Gaussian. It takes one vibration along the line for all those in the cell, and so is narrower than they would give wherever soft and stiff ones both take part. A cross-section is for direct capture by many phonons alone, into one final structure, and is the coefficient over √(3kT/m), with the density-of-states mass. It leaves out capture through excited or hydrogen-like states, other vibrations, Auger capture and light, so a real one can be far larger. The carrier is taken to be in its band, though many oxides trap holes by themselves. A host's atom between the sites, with an empty site beside it, has sometimes just swung aside by about 1 Å, with its bonds whole. A small v is a vacancy.", "notes_with_values_in_HSE06_unless_they_name_another_method": ["In this host HSE06 traps a hole with no defect, about 0.29 eV from its band's edge. So a defect binds one only by as much as its level is deeper than that.", "Some of these results are doubtful; see the notes after them."], "band_gap_eV": {"HSE06": 5.24, "DD-r²SCAN": 6.03, "HISS": 5.89, "r²SCAN": 4.23}, "level_above_valence_band_eV": {"HSE06": 2.92, "DD-r²SCAN": 3.21, "HISS": 3.4, "r²SCAN": 2.03}, "distance_between_the_minima_u½Å": {"HSE06": 3.23, "DD-r²SCAN": 3.15, "HISS": 3.14, "r²SCAN": 3.18}, "longest_move_of_an_atom_Å": {"HSE06": 0.38, "DD-r²SCAN": 0.38, "HISS": 0.38, "r²SCAN": 0.38}, "part_of_each_relaxation_energy_from_ions_beyond_the_cell_eV": 0.31, "states": [{"charge": 6, "net_spin_μB": 0, "structure_in_HSE06": "One O lies between the sites, with 1 C at 1.27 Å, 2 O at 2.21 Å and 3 La at 2.50 to 2.65 Å. One O lies between the sites, with 1 C at 1.27 Å, 2 O at 2.20 to 2.21 Å and 3 La at 2.49 to 2.64 Å. One C lies 0.78 Å from a 6-fold site of O, with 3 O at 1.27 Å and 3 La at 2.86 Å. One O lies between the sites, with 1 C at 1.27 Å, 2 O at 2.20 to 2.21 Å and 3 La at 2.49 to 2.64 Å. A 4-fold site of O is empty, 3.41 Å from the O, 3.41 Å from the O and 2.67 Å from the C. A 4-fold site of O is empty, 1.70 Å from the O, 3.40 Å from the O and 2.66 Å from the C. A 4-fold site of O is empty, 3.41 Å from the O, 1.72 Å from the O and 2.67 Å from the C.", "relaxation_energy_eV": {"HSE06": 2.22, "DD-r²SCAN": 2.32, "HISS": 2.41, "r²SCAN": 2.05}, "phonon_energy_meV": {"HSE06": 39, "DD-r²SCAN": 41, "HISS": 42, "r²SCAN": 38}, "Huang_Rhys_factor": {"HSE06": 54.0, "DD-r²SCAN": 54.0, "HISS": 56.0, "r²SCAN": 50.0}}, {"charge": 5, "net_spin_μB": 1, "structure_in_HSE06": "One O lies between the sites, with 1 C at 1.35 Å, 2 O at 2.27 Å and 3 La at 2.45 to 2.53 Å. One O lies between the sites, with 1 C at 1.34 Å, 2 O at 2.27 Å and 3 La at 2.45 to 2.53 Å. One C lies 0.40 Å from a 6-fold site of O, with 3 O at 1.34 to 1.35 Å and 6 La at 2.89 to 3.09 Å. One O lies between the sites, with 1 C at 1.34 Å, 2 O at 2.27 Å and 3 La at 2.45 to 2.53 Å. A 4-fold site of O is empty, 3.46 Å from the O, 3.46 Å from the O and 2.88 Å from the C. A 4-fold site of O is empty, 1.75 Å from the O, 3.47 Å from the O and 2.88 Å from the C. A 4-fold site of O is empty, 3.46 Å from the O, 1.75 Å from the O and 2.88 Å from the C.", "relaxation_energy_eV": {"HSE06": 1.52, "DD-r²SCAN": 1.66, "HISS": 1.7, "r²SCAN": 1.41}, "phonon_energy_meV": {"HSE06": 40, "DD-r²SCAN": 43, "HISS": 44, "r²SCAN": 39}, "Huang_Rhys_factor": {"HSE06": 35.0, "DD-r²SCAN": 37.0, "HISS": 37.0, "r²SCAN": 33.0}}], "electron_capture": {"reaction": "C_O(+6) + e⁻ → C_O(+5)", "centre": "attractive", "energy_released_eV": {"HSE06": 2.32, "DD-r²SCAN": 2.82, "HISS": 2.49, "r²SCAN": 2.2}, "barrier_on_the_curves_eV": {"HSE06": "not found, as the level stops moving", "DD-r²SCAN": "not found, as the level stops moving", "HISS": "not found, as the level stops moving", "r²SCAN": "not found, as the level stops moving"}, "Marcus's_barrier_eV": {"HSE06": 0.03, "DD-r²SCAN": 0.09, "HISS": 0.02, "r²SCAN": 0.03}, "emitted_light_eV": {"HSE06": 0.79, "DD-r²SCAN": 1.16, "HISS": 0.79, "r²SCAN": 0.79}, "its_width_at_0_K_eV": {"HSE06": 0.41, "DD-r²SCAN": 0.42, "HISS": 0.42, "r²SCAN": 0.41}, "absorbed_light_that_frees_the_carrier_eV": {"HSE06": 4.54, "DD-r²SCAN": 5.14, "HISS": 4.91}, "no_cross_section": "The curves give none."}, "hole_capture": {"reaction": "C_O(+5) + h⁺ → C_O(+6)", "centre": "repulsive", "energy_released_eV": {"HSE06": 2.92, "DD-r²SCAN": 3.21, "HISS": 3.4, "r²SCAN": 2.03}, "barrier_on_the_curves_eV": {"HSE06": 0.06, "r²SCAN": 0.0}, "Marcus's_barrier_eV": {"HSE06": 0.15, "DD-r²SCAN": 0.19, "HISS": 0.22, "r²SCAN": 0.01}, "emitted_light_eV": {"HSE06": 0.7, "DD-r²SCAN": 0.89, "HISS": 0.99}, "its_width_at_0_K_eV": {"HISS": 0.76}, "absorbed_light_that_frees_the_carrier_eV": {"HSE06": 4.45, "DD-r²SCAN": 4.87, "HISS": 5.1, "r²SCAN": 3.44}, "doubts_on_the_cross_section": "The coupling along the line is very weak, as it is where symmetry forbids it, so other vibrations, or a band just past the edge, may carry the capture. A point charge overstates the repulsion of so heavy or weakly screened a carrier.", "direct_multiphonon_cross_section_at_300_K_cm²": {"HSE06": "under 1e-24", "DD-r²SCAN": "under 1e-24", "HISS": "under 1e-24", "r²SCAN": 1.4e-24}, "in_HSE06": {"coupling_eV_per_u½Å": 0.0006, "coupling_taken_at": "C_O(+6)", "Sommerfeld_factor_at_300_K": 1.4e-07}}, "agreement_between_methods": {"the_level_lies": {"in the gap's upper half": "HSE06, DD-r²SCAN and HISS", "in the gap's lower half": "r²SCAN"}, "the_electron's_capture_is": {"inverted": "HSE06, DD-r²SCAN, HISS and r²SCAN"}, "the_hole's_capture_is": {"inverted": "HSE06, DD-r²SCAN and HISS", "not inverted": "r²SCAN"}, "range_of_λ_among_the_hybrids_as_percent_of_its_mean": 9}, "atoms_in_HSE06": {"orbital_that_takes_the_carrier": "By Löwdin's projections at x = 0.5 and one k-point, which can make like atoms differ, it has 33% on C1 (mostly p), 8% on O3 (mostly p), 8% on O1 (mostly p), 8% on O2 (mostly p) and 6% on La12 (mostly d), and 2% on the half of the atoms that is furthest from the defect.", "bonds_and_near_distances_that_change_most_Å_from_+6_to_+5": ["La12–C1 3.356 → 3.048", "La10–C1 3.401 → 3.093", "La11–C1 3.400 → 3.093", "O2–La12 2.647 → 2.527", "La11–O1 2.642 → 2.530", "O3–La10 2.642 → 2.530"], "columns": "atom | place at x = 0, in Å from the defect's middle | move to x = 1, in Å | moments at x = 0 and 1, in μB | Bader charges likewise", "nearest_atoms": ["C1 | 0.00 0.00 0.59 | 0.00 -0.01 0.38 | 0.00 0.40 | 2.37 1.68", "O1 | 1.10 -0.63 0.60 | 0.03 -0.02 0.07 | 0.00 0.11 | -1.34 -1.32", "O2 | 0.00 1.28 0.59 | 0.00 0.03 0.09 | 0.00 0.11 | -1.34 -1.32", "O3 | -1.10 -0.63 0.60 | -0.03 -0.02 0.07 | 0.00 0.11 | -1.34 -1.32", "La1 | 2.42 1.38 -0.01 | -0.08 -0.04 -0.02 | 0.00 0.02 | 2.10 2.12", "La2 | -2.42 1.38 -0.01 | 0.08 -0.04 -0.02 | 0.00 0.02 | 2.10 2.12", "La3 | 0.00 -2.79 0.01 | 0.00 0.08 -0.03 | 0.00 0.02 | 2.10 2.12", "La4 | 0.00 4.67 -0.02 | 0.00 -0.02 0.01 | 0.00 0.00 | 2.14 2.14", "La5 | -4.06 -2.35 -0.03 | 0.01 0.01 0.01 | 0.00 0.00 | 2.14 2.13", "La6 | 4.06 -2.35 -0.03 | -0.01 0.01 0.01 | 0.00 0.00 | 2.14 2.13", "O4 | 0.00 4.31 -2.35 | 0.00 -0.02 0.01 | 0.00 0.00 | -1.40 -1.40", "La7 | 1.92 -1.11 -3.37 | 0.00 -0.01 -0.02 | 0.00 0.00 | 2.15 2.15", "La8 | -1.92 -1.11 -3.37 | 0.00 -0.01 -0.02 | 0.00 0.00 | 2.15 2.15", "La9 | 0.00 2.21 -3.37 | 0.00 -0.01 -0.01 | 0.00 0.00 | 2.15 2.15", "La10 | -2.08 -1.24 2.98 | 0.05 0.04 0.00 | 0.00 0.04 | 2.15 2.15", "La11 | 2.08 -1.24 2.98 | -0.05 0.04 0.00 | 0.00 0.04 | 2.15 2.15", "La12 | 0.00 2.33 3.02 | 0.00 -0.06 -0.01 | 0.00 0.05 | 2.15 2.14", "O5 | 1.92 1.06 3.44 | 0.04 0.03 0.07 | 0.00 0.01 | -1.40 -1.40"]}, "curves_in_HSE06": {"columns": "x | Q in u½Å | the cell's energy in eV above its own minimum, of C_O(+6) | of C_O(+5). Brackets mark a point that the curve leaves out, as one charge's electrons are changing their state there or before it, and a dash one that wasn't obtained.", "points": ["-1.21 | -3.92 | 2.597 | –", "-0.88 | -2.86 | 1.395 | (2.637)", "-0.57 | -1.85 | 0.594 | (2.128)", "-0.27 | -0.88 | 0.135 | 1.606", "0.00 | 0.00 | 0.000 | 1.216", "0.25 | 0.81 | 0.118 | 0.833", "0.50 | 1.62 | 0.477 | 0.429", "0.75 | 2.42 | 1.080 | 0.118", "1.00 | 3.23 | 1.914 | 0.000", "1.28 | 4.13 | 3.069 | 0.163", "1.53 | 4.94 | (4.215) | 0.606", "1.80 | 5.82 | (5.350) | 1.394", "2.10 | 6.77 | – | 2.574"]}, "host_crystal": {"primitive_cell_Å": ["3.9352 0.0000 0.0000", "-1.9676 3.4080 0.0000", "0.0000 0.0000 6.1270"], "supercell_matrix": [[2, 4, 0], [2, -2, 0], [-1, -2, -2]], "nearest_image_Å": 13.6, "means_over_directions_in_r²SCAN": {"optical_permittivity": 4.45, "static_permittivity": 26.2, "mean_longitudinal_optical_phonon_meV": 64}, "masses_of_one_band_and_valley_in_HSE06": {"electron": {"density_of_states": 1.0, "harmonic_mean": 1.0}, "hole": {"density_of_states": 2.3, "harmonic_mean": 1.9}}}, "notes_on_the_results": {"notes_with_values_in_HSE06_unless_they_name_another_method": ["This C_O(+6) lies 0.46 eV above the lowest that was found at that charge, and so is metastable. The level between the two charges' lowest states is at 3.38 eV from the valence band's edge.", "C_O(+5) is never the lowest charge (a negative U), by at least 0.96 eV: +6 and +4 are equal at 2.43 eV from the valence band's edge.", "In HSE06, DD-r²SCAN, HISS and r²SCAN the charge correction of C_O(+6) is large or fits poorly, so the level is less sure.", "In HSE06, DD-r²SCAN, HISS and r²SCAN the charge correction of C_O(+5) is large or fits poorly, so the level is less sure.", "In HSE06, DD-r²SCAN, HISS and r²SCAN the level stops moving along the line before it reaches the conduction band. An excited state, which an extended curve may follow, or other motions could still take it there, so this doesn't show that electrons are captured slowly.", "In HISS the carrier moves to other atoms on the way to the conduction band, and the curves follow it. Its first orbital might still reach the band."]}, "run_times": ["HSE06 relaxation and search for lower electronic states in our DFT code, 4 runs (120 atoms): 22 to 30 s each on one H100.", "HSE06 in our DFT code: both charges' relaxations, the points of both curves, and the searches for lower electronic states (120 atoms): 155 s on one H100.", "HSE06 relaxation of the perfect supercell, and band edges in the primitive cell, in our DFT code (120 atoms): 19 s on one H200.", "HSE06 electron–phonon couplings with the band edges in our DFT code (120 atoms): 182 s on one H100.", "DD-r²SCAN in our DFT code: both charges' relaxations, the points of both curves, and the searches for lower electronic states (120 atoms): 199 s on one H100.", "DD-r²SCAN relaxation of the perfect supercell, and band edges in the primitive cell, in our DFT code (120 atoms): 19 s on one H200.", "HISS in our DFT code: both charges' relaxations, the points of both curves, and the searches for lower electronic states (120 atoms): 204 s on one H100.", "HISS relaxation of the perfect supercell, and band edges in the primitive cell, in our DFT code (120 atoms): 31 s on one H200.", "r²SCAN in our DFT code: both charges' relaxations, the points of both curves, and the searches for lower electronic states (120 atoms): 958 s on 32 vCPUs (AMD EPYC 9755).", "r²SCAN relaxation of the perfect supercell, and band edges in the primitive cell, in our DFT code (120 atoms): 18 s on 32 vCPUs (AMD EPYC)."]}